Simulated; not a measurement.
{"formula": "C9H9N3O6", "space_group": "P-1", "property": "relaxed structure and formation energy", "method": {"name": "r²SCAN+rVV10", "program": "dft", "known_error": "On molecular and organic crystals with hydrogen in our tests, none with a Hubbard U, it put 14 formation energies 0.1 eV per atom below their measured enthalpies, and made volumes 5% too small, on average. Its competing phases and elements may have used any of our builds. Put on one zero, their energies agreed within 0.13 meV per atom in nine of ten, but about one magnetic run in fifty ended in another state."}, "notes": ["The hull is built from a list of measured and predicted phases of these elements, in the same method. Most of those were relaxed by a learned potential and then loosely by DFT, which in a few left the potential's cell as it was.", "The formation energy leaves out zero-point energy, which matters with so much hydrogen.", "The cohesive energy is relative to free atoms, and not to free molecules.", "An organic compound can lie far above the hull and still keep, since its bonds change only over high barriers.", "The groups are judged by their atoms' distances, and leave out bonds to metals.", "A label such as C1 counts that element's sites, in the structure's order.", "The formation energy is relative to graphite, H₂ molecules, O₂ molecules and N₂ molecules.", "In a crystal of molecules, the gap in r²SCAN+rVV10 was typically 35 to 45% narrower than by G₀W₀ in our tests."], "structure": {"cell": {"a": 4.692, "b": 10.393, "c": 11.04, "alpha": 106.14, "beta": 95.36, "gamma": 99.3}, "sites": [["C", "2i", 0.0274, 0.301, 0.0917], ["C", "2i", 0.0667, 0.8268, 0.7096], ["C", "2i", 0.1649, 0.3826, 0.6916], ["C", "2i", 0.1804, 0.8832, 0.087], ["C", "2i", 0.1882, 0.2827, 0.307], ["C", "2i", 0.2275, 0.3449, 0.217], ["C", "2i", 0.2776, 0.0045, 0.6351], ["C", "2i", 0.3099, 0.4997, 0.6733], ["C", "2i", 0.4675, 0.5527, 0.1659], ["H", "2i", 0.1376, 0.8319, 0.1589], ["H", "2i", 0.1648, 0.9899, 0.1196], ["H", "2i", 0.2271, 0.044, 0.5562], ["H", "2i", 0.2608, 0.5535, 0.6061], ["H", "2i", 0.3052, 0.0851, 0.7253], ["H", "2i", 0.3358, 0.313, 0.396], ["H", "2i", 0.302, 0.5446, 0.088], ["H", "2i", 0.3933, 0.8735, 0.0577], ["H", "2i", 0.4726, 0.9605, 0.6255], ["O", "2i", 0.029, 0.899, 0.6284], ["O", "2i", 0.0424, 0.1769, 0.0239], ["O", "2i", 0.1225, 0.6257, 0.9394], ["O", "2i", 0.2016, 0.8049, 0.3624], ["O", "2i", 0.221, 0.6526, 0.4622], ["O", "2i", 0.2878, 0.8469, 0.7845], ["N", "2i", 0.1021, 0.6975, 0.3816], ["N", "2i", 0.3024, 0.3501, 0.79], ["N", "2i", 0.4514, 0.4587, 0.2348]], "relaxed_in": "r²SCAN+rVV10", "before_relaxation": {"source": "a measured one from the Crystallography Open Database", "space_group": "P-1", "cell": {"a": 4.77, "b": 10.502, "c": 11.287, "alpha": 104.93, "beta": 96.33, "gamma": 100.03}, "sites": [["C", "2i", 0.0225, 0.3028, 0.0945], ["C", "2i", 0.072, 0.826, 0.7091], ["C", "2i", 0.17, 0.3855, 0.6922], ["C", "2i", 0.174, 0.8772, 0.0827], ["C", "2i", 0.182, 0.2845, 0.3072], ["C", "2i", 0.2206, 0.3456, 0.2185], ["C", "2i", 0.2768, 0.0039, 0.6351], ["C", "2i", 0.3147, 0.5002, 0.6738], ["C", "2i", 0.4665, 0.5523, 0.1674], ["H", "2i", 0.139, 0.8318, 0.1427], ["H", "2i", 0.159, 0.9681, 0.1085], ["H", "2i", 0.227, 0.0362, 0.5662], ["H", "2i", 0.271, 0.5458, 0.6152], ["H", "2i", 0.296, 0.0735, 0.7121], ["H", "2i", 0.315, 0.3099, 0.3869], ["H", "2i", 0.324, 0.5464, 0.0999], ["H", "2i", 0.365, 0.8709, 0.0631], ["H", "2i", 0.444, 0.9654, 0.6266], ["O", "2i", 0.0309, 0.8976, 0.6291], ["O", "2i", 0.0396, 0.1814, 0.0299], ["O", "2i", 0.1243, 0.6258, 0.9376], ["O", "2i", 0.2005, 0.8002, 0.3604], ["O", "2i", 0.2141, 0.6502, 0.461], ["O", "2i", 0.2903, 0.8458, 0.7824], ["N", "2i", 0.099, 0.6944, 0.3807], ["N", "2i", 0.3031, 0.3515, 0.7896], ["N", "2i", 0.4471, 0.4588, 0.2352]]}}, "values": {"formation_energy_eV_per_atom": -0.301, "energy_above_hull_meV_per_atom": 393, "cohesive_energy_eV_per_atom": 4.82, "band_gap_eV": 2.57, "gap_is_direct": false, "least_direct_gap_eV": 2.6, "density_g_per_cm3": 1.68, "volume_Å3_per_atom": 9.35, "magnetic_order": "none", "covalent_groups_of_non_metals_per_formula_unit": {"C9H9N3O6": 1}, "dimensions_of_bonding": 0, "is_polar": false, "nearest_neighbours_Å": {"C–H": 1.08, "C–O": 1.21, "O–N": 1.22, "C–N": 1.3, "C–C": 1.34}, "neighbours": {"C1 and C2": "2 O at 1.21 to 1.34 Å (124 to 126° apart) and 1 C at 1.47 to 1.51 Å", "C3": "2 N at 1.36 and 1.42 Å and 1 C at 1.37 Å", "C4 and C7": "3 H at 1.08 to 1.09 Å and 1 O at 1.45 Å", "C5": "1 H at 1.08 Å and 2 C at 1.34 and 1.47 Å (C–C–C 121°)", "C6": "2 C at 1.34 and 1.51 Å and 1 N at 1.40 Å", "C8": "1 H at 1.08 Å, 1 N at 1.36 Å and 1 C at 1.37 Å (N–C–C 104°)", "C9": "1 H at 1.08 Å and 2 N at 1.30 and 1.39 Å (N–C–N 112°)", "H1, H2, H3, H4, H5, H6, H7, H8 and H9": "1 C at 1.08 to 1.09 Å", "O1 and O2": "2 C at 1.32 to 1.45 Å (114 to 115° apart)", "O3 and O6": "1 C at 1.21 to 1.22 Å", "O4 and O5": "1 N at 1.22 to 1.24 Å", "N1": "2 O at 1.22 and 1.24 Å (124° apart) and 1 C at 1.42 Å", "N2": "2 C at 1.30 and 1.36 Å (104° apart)", "N3": "3 C (1 at 1.36, 1 at 1.39 and 1 at 1.40 Å)"}, "lowest_mixture_of_other_formulas": [{"formula": "NH4HCO3", "space_group": "Pccn", "share_of_atoms": 0.556, "formation_energy_eV_per_atom": -0.965, "structure_is_from": "the Materials Project"}, {"formula": "C3H3O3N3", "space_group": "C2/c", "share_of_atoms": 0.222, "formation_energy_eV_per_atom": -0.711, "structure_is_from": "the Materials Project"}, {"formula": "C", "share_of_atoms": 0.222}], "energy_above_that_mixture_meV_per_atom": 393}, "measured": ["Measured at 100 K: a = 4.770 Å, b = 10.502 Å, c = 11.287 Å, α = 104.93°, β = 96.33° and γ = 100.03° (Acta Crystallographica E, 2007; COD 2212831). The relaxed volume is 4.9% smaller. In the measured cell, the relaxed fractional coordinates put every atom but H within 0.08 Å of its measured place, and every H within 0.23 Å. A measured place of H is often rough, above all where it was found with X-rays, which hardly see H and put it too near the atom that it is bonded to."], "notes_on_the_results": {"notes": ["DFT reaches this structure both by itself and after a learned potential has taken the relaxation's first steps. No distortion of lower symmetry was looked for, except any that an order of spins or orbitals brings, so the crystal may be unstable against one.", "The strongest bonds, judged by their lengths, form separate C₉H₉O₆N₃ groups, and the shortest contact between those is H–O at 2.13 Å. Between atoms other than H it is C–O at 2.88 Å.", "Another structure of this formula, a measured one (COD 2206398) in space group Pc, made of separate C₆H₆O₄N₂ molecules, lies 245 meV per atom below the crystal. That structure has a formation energy of −0.546 eV per atom and 8.8 Å³ per atom, and is listed with 36 atoms in its primitive cell. On its own mesh of k-points, that structure's gap is 3.9 eV in r²SCAN+rVV10.", "No moments survive from a start with parallel spins.", "The band gap is indirect, from a point near k = (0.39, 0.44, −0.46) to the zone-boundary point k = (0.5, 0, −0.5). The least direct gap lies at the zone-boundary point k = (0.5, 0, −0.5). Here k is in the reciprocal axes of the conventional cell."]}, "run_times": {"relaxation_and_ground_state": ["The learned potential PET-MAD, first guess at the structure, which DFT may not use (54 atoms): 63 s on 4 vCPUs (AMD EPYC).", "r²SCAN+rVV10 single point, 2 runs (54 atoms, 20 k-points, spin-polarised): 19 to 20 s each on 16 vCPUs (Intel Xeon).", "r²SCAN+rVV10 relaxation, 4 runs (54 atoms): from 13 s (20 k-points, 2 steps) to 54 s (16 k-points, 16 steps) on 16 vCPUs (Intel Xeon), summing to 2.4 min.", "r²SCAN+rVV10 single point with band energies, 2 runs (54 atoms, 20 k-points): 14 s (bands at 30 k-points) and 27 s (bands at 70 k-points) on 16 vCPUs (Intel Xeon).", "Together these used 64 vCPU-minutes."]}}